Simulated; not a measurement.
{"formula": "SrSO4", "space_group": "Cmcm", "property": "relaxed structure and formation energy", "method": {"name": "r²SCAN", "program": "dft", "known_error": "On oxides and halides in our tests, it missed measured formation enthalpies by 0.07 eV per atom and volumes by 1% on average. Its competing phases and elements may have used one too. Put on one zero, their energies agreed within 0.13 meV per atom in nine of ten, but about one magnetic run in fifty ended in another state."}, "notes": ["A learned potential took the relaxation's first steps, and DFT finished it. No distortion of lower symmetry was looked for, except any that an order of spins or orbitals brings, so the crystal may be unstable against one.", "The hull is built from a list of measured and predicted phases of these elements, in the same method. Most of those were relaxed by a learned potential and then loosely by DFT, which in a few left the potential's cell as it was.", "A label such as O1 counts that element's sites, in the structure's order.", "The formation energy is relative to fcc Sr (ferromagnetic in r²SCAN, unlike the real metal; the moments lower that metal by about 8 meV per Sr atom), orthorhombic S₈ and O₂ molecules.", "The gap in r²SCAN is typically 20 to 30% too narrow, by our tests."], "caution": "Some of these results are doubtful; see the notes after them.", "values": {"formation_energy_eV_per_atom": -2.415, "energy_above_hull_meV_per_atom": 9, "cohesive_energy_eV_per_atom": 5.1, "band_gap_eV": 6.56, "gap_is_direct": false, "least_direct_gap_eV": 6.89, "density_g_per_cm3": 3.5, "volume_Å3_per_atom": 14.54, "magnetic_order": "none", "dimensions_of_bonding": 3, "is_polar": false, "nearest_neighbours_Å": {"S–O": 1.48, "Sr–O": 2.51}, "neighbours": {"Sr": "8 O at 2.51 to 2.67 Å", "S": "4 O at 1.48 Å", "O1": "1 S at 1.48 Å and 2 Sr at 2.51 and 2.65 Å", "O2": "1 S at 1.48 Å and 2 Sr at 2.59 and 2.67 Å"}, "lowest_mixture_of_other_formulas": [{"formula": "SrS2O7", "space_group": "P-1", "share_of_atoms": 0.833, "formation_energy_eV_per_atom": -1.922, "structure_is_by_analogy": true}, {"formula": "SrO", "space_group": "Fm-3m", "share_of_atoms": 0.167, "formation_energy_eV_per_atom": -2.976, "structure_is_from": "the Materials Project"}], "energy_above_that_mixture_meV_per_atom": -317}, "measured": ["Measured on SrSO4 (Pnma): density 3.96 g/cm³ (288 to 298 K).", "Measured on SrSO4 (celestite, Pnma): density 3.972 g/cm³ (X-ray density).", "Measured on SrSO4 (celestite, Pnma): density 3.9 g/cm³.", "Measured on SrSO4 (celestite, Pnma): formation enthalpy -345.3 kcal/mol, or -2.496 eV/atom (298 K).", "Measured on SrSO4 (celestite, Pnma): formation enthalpy -2.496 eV/atom (298 K).", "Measured on SrSO4 (celestite, Pnma): formation enthalpy -345.3 kcal/mol (298 K).", "Measured on SrSO4 (Pnma): volume 12.79 Å³/atom (diffraction).", "Measured on SrSO4 (Pnma): volume 12.83 Å³/atom (diffraction)."], "structure": {"cell": {"a": 7.275, "b": 6.503, "c": 7.376}, "sites": [["Sr", "4c", 0, 0.1598, 0.25], ["S", "4c", 0, 0.6606, 0.25], ["O", "8f", 0, 0.2037, 0.5887], ["O", "8g", 0.1643, 0.5262, 0.25]], "relaxed_in": "r²SCAN", "before_relaxation": {"source": "a calculated one from the Alexandria database", "space_group": "Cmcm", "cell": {"a": 7.362, "b": 6.586, "c": 7.458}, "sites": [["Sr", "4c", 0, 0.1629, 0.25], ["S", "4c", 0, 0.6646, 0.25], ["O", "8f", 0, 0.2002, 0.5895], ["O", "8g", 0.1635, 0.5307, 0.25]]}}, "notes_on_the_results": {"notes": ["Through its 8 O, Sr shares edges with 2 Sr and 2 S, and corners with 4 Sr and 4 S. Through its 4 O, S shares edges with 2 Sr, and corners with 4 Sr.", "The crystal lies 9 meV per atom above another structure of this formula, one built by analogy with a form of SrSeO₄, in space group P2_1/c. That structure has a formation energy of −2.424 eV per atom and 13.3 Å³ per atom, and is listed with 24 atoms in its primitive cell. On its own mesh of k-points, that structure's gap is 6.8 eV in r²SCAN.", "Another structure of this formula, a measured one (COD 9004483) in space group Pnma, lies 7 meV per atom below the crystal.", "The relaxed crystal is itself among the listed phases, one built by analogy with a form of CaSO₄.", "No moments survive from a start with parallel spins.", "The band gap is indirect, from the zone-boundary point k = (1, 0, 0) to Γ. The least direct gap lies at Γ. Here k is in the reciprocal axes of the conventional cell."]}, "run_times": {"relaxation_and_ground_state": ["The learned potential PET-MAD, first guess at the structure, which DFT may not use (12 atoms): 18 s on 4 vCPUs (AMD EPYC).", "r²SCAN single point, 2 runs (12 atoms): 12 s (216 k-points) and 13 s (75 k-points, spin-polarised) on 4 vCPUs (AMD EPYC).", "r²SCAN relaxation (12 atoms, 75 k-points, 5 steps): 13 s on 4 vCPUs (AMD EPYC).", "r²SCAN single point with band energies, 2 runs (12 atoms, 75 k-points): 11 s (bands at 15 k-points) and 16 s (bands at 86 k-points) on 4 vCPUs (AMD EPYC).", "Together these used 5.5 vCPU-minutes."]}}